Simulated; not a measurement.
{"material": "amorphous Nb₂Zr₂O₉ on 4H-SiC", "family": "amorphous insulators on GaN and silicon carbide", "design": {"channel": "4H-SiC", "host": "Zr", "guest": "Nb", "share": 0.5, "nitrogen": 0}, "what": "one periodic stack of amorphous Nb₂Zr₂O₉ and 4H-SiC(0001), with two interfaces", "formula": "Nb14Zr14C120H24O75Si120", "method": "Quenched from the melt with the learned potential PET-MAD, and partly relaxed in r²SCAN with the channel's inner planes held. The barriers use this stack's line-up, HSE06 edges for the channel, and dielectric-dependent PBE0 edges for the vibrating glass. The channel is two mirrored halves, whose backs are capped with hydrogen and face each other across a gap.", "check_against_measurements": {"summary": "Barriers for holes were compared with 18 photoemission values from three groups, mostly of simple oxides on GaN. A change of insulator within one group's values was 0.63 eV off, against 1.03 eV for predicting no change, but among the metal oxides alone it was hardly better than predicting no change. Barriers for electrons failed the same check (1.6 eV off, no better than no change), and oxynitrides, the interface's own dipole and the other properties are unchecked.", "properties": {"barrier for holes": {"bar": "missed, with an error in a change of 0.63 eV, where 0.5 was allowed and predicting no change gives 1.03", "least_change_taken_as_resolved": "0.65 eV"}}, "failed": {"barrier for electrons": "an error in a change of 1.63 eV, against a bar of 0.50 and 1.60 for predicting no change"}}, "known_limit": "Against 12 measured cases on GaN and SiC, ten of this method's conduction edges were within about 0.8 eV, as often high as low. MgO's was about 3 eV too low, and that of an oxide of Al and Ti 1.5 eV too high. So a change in the barrier for electrons between insulators was no better than predicting none.", "caveats": ["By our own rule, a cell is partly crystallised if its cations' strongest Bragg peak is over half a perfect crystal's. Glassy ones have 0.15 to 0.4 of it, and some lie between.", "The hybrid's gaps of these glasses can miss those of real films by about 2 eV either way. Silica's is 9.9 eV against a measured 8.9 (Afanas'ev and Stesmans, 2000), and MgO's barriers on GaN are 2.3 eV for holes and 0.1 for electrons, against a measured 1.2 and 2.8 (Supardan and colleagues, 2019)."], "quench_ps": 13.8, "partly_crystallised": false, "strongest_bragg_peak_of_the_cations": 0.339, "barriers_ev": {"electrons": -0.022, "holes": 2.227}, "r2scan_gap_at_one_k_point_ev": 1.937, "largest_force_left_ev_angstrom": 0.329, "structure_from_learned_potential": {"lattice_angstrom": [[9.228, 5.328, 0.0], [-9.228, 5.328, 0.0], [0.0, 0.0, 45.157]], "sites_fractional": [["Si", 0.0007, 0.4982, 0.6063], ["Si", 0.1678, 0.8343, 0.6081], ["Si", 0.0001, 0.0026, 0.6062], ["Si", 0.1698, 0.334, 0.6072], ["Si", 0.3366, 0.6692, 0.6072], ["Si", 0.3347, 0.1668, 0.6085], ["Si", 0.5015, 0.5009, 0.6078], ["Si", 0.6654, 0.8333, 0.6067], ["Si", 0.5014, 0.0036, 0.6061], ["Si", 0.6681, 0.3362, 0.6069], ["Si", 0.8326, 0.6653, 0.6062], ["Si", 0.8342, 0.1688, 0.6058], ["C", 0.168, 0.6676, 0.594], ["C", 0.3327, 0.0007, 0.5934], ["C", 0.169, 0.1668, 0.5932], ["C", 0.336, 0.5021, 0.5933], ["C", 0.5006, 0.8362, 0.5926], ["C", 0.5001, 0.3338, 0.5936], ["C", 0.6669, 0.6664, 0.5929], ["C", 0.8327, 0.0006, 0.5931], ["C", 0.6677, 0.17, 0.5925], ["C", 0.8342, 0.5005, 0.5927], ["C", 0.0, 0.8335, 0.5933], ["C", 0.0029, 0.3334, 0.5924], ["Si", 0.1671, 0.667, 0.5516], ["Si", 0.3328, 0.0002, 0.5515], ["Si", 0.1674, 0.1667, 0.5514], ["Si", 0.3339, 0.5004, 0.5515], ["Si", 0.4999, 0.8338, 0.5511], ["Si", 0.4997, 0.3333, 0.5515], ["Si", 0.6664, 0.6663, 0.5512], ["Si", 0.8331, 1.0, 0.5511], ["Si", 0.6667, 0.1674, 0.551], ["Si", 0.8332, 0.4999, 0.551], ["Si", 0.0, 0.8332, 0.5513], ["Si", 0.0008, 0.3334, 0.551], ["C", 0.1667, 0.5, 0.5373], ["C", 0.3333, 0.8333, 0.5373], ["C", 0.1667, 1.0, 0.5373], ["C", 0.3333, 0.3333, 0.5373], ["C", 0.5, 0.6667, 0.5373], ["C", 0.5, 0.1667, 0.5373], ["C", 0.6667, 0.5, 0.5373], ["C", 0.8333, 0.8333, 0.5373], ["C", 0.6667, 1.0, 0.5373], ["C", 0.8333, 0.3333, 0.5373], ["C", 0.0, 0.6667, 0.5373], ["C", 0.0, 0.1667, 0.5373], ["Si", 0.1667, 0.5, 0.4953], ["Si", 0.3333, 0.8333, 0.4953], ["Si", 0.1667, 1.0, 0.4953], ["Si", 0.3333, 0.3333, 0.4953], ["Si", 0.5, 0.6667, 0.4953], ["Si", 0.5, 0.1667, 0.4953], ["Si", 0.6667, 0.5, 0.4953], ["Si", 0.8333, 0.8333, 0.4953], ["Si", 0.6667, 1.0, 0.4953], ["Si", 0.8333, 0.3333, 0.4953], ["Si", 0.0, 0.6667, 0.4953], ["Si", 0.0, 0.1667, 0.4953], ["C", 0.1667, 0.6667, 0.4814], ["C", 0.3333, 0.0, 0.4814], ["C", 0.1667, 0.1667, 0.4814], ["C", 0.3333, 0.5, 0.4814], ["C", 0.5, 0.8333, 0.4814], ["C", 0.5, 0.3333, 0.4814], ["C", 0.6667, 0.6667, 0.4814], ["C", 0.8333, 0.0, 0.4814], ["C", 0.6667, 0.1667, 0.4814], ["C", 0.8333, 0.5, 0.4814], ["C", 0.0, 0.8333, 0.4814], ["C", 0.0, 0.3333, 0.4814], ["Si", 0.1667, 0.6667, 0.4396], ["Si", 0.3333, 0.0, 0.4396], ["Si", 0.1667, 0.1667, 0.4396], ["Si", 0.3333, 0.5, 0.4396], ["Si", 0.5, 0.8333, 0.4396], ["Si", 0.5, 0.3333, 0.4396], ["Si", 0.6667, 0.6667, 0.4396], ["Si", 0.8333, 0.0, 0.4396], ["Si", 0.6667, 0.1667, 0.4396], ["Si", 0.8333, 0.5, 0.4396], ["Si", 0.0, 0.8333, 0.4396], ["Si", 0.0, 0.3333, 0.4396], ["C", 1.0, 0.5, 0.4258], ["C", 0.1667, 0.8333, 0.4258], ["C", 0.0, 0.0, 0.4258], ["C", 0.1667, 0.3333, 0.4258], ["C", 0.3333, 0.6667, 0.4258], ["C", 0.3333, 0.1667, 0.4258], ["C", 0.5, 0.5, 0.4258], ["C", 0.6667, 0.8333, 0.4258], ["C", 0.5, 1.0, 0.4258], ["C", 0.6667, 0.3333, 0.4258], ["C", 0.8333, 0.6667, 0.4258], ["C", 0.8333, 0.1667, 0.4258], ["Si", 1.0, 0.5, 0.3838], ["Si", 0.1667, 0.8333, 0.3838], ["Si", 0.0, 0.0, 0.3838], ["Si", 0.1667, 0.3333, 0.3838], ["Si", 0.3333, 0.6667, 0.3838], ["Si", 0.3333, 0.1667, 0.3838], ["Si", 0.5, 0.5, 0.3838], ["Si", 0.6667, 0.8333, 0.3838], ["Si", 0.5, 1.0, 0.3838], ["Si", 0.6667, 0.3333, 0.3838], ["Si", 0.8333, 0.6667, 0.3838], ["Si", 0.8333, 0.1667, 0.3838], ["C", 0.1667, 0.6667, 0.3699], ["C", 0.3333, 0.0, 0.3699], ["C", 0.1667, 0.1667, 0.3699], ["C", 0.3333, 0.5, 0.3699], ["C", 0.5, 0.8333, 0.3699], ["C", 0.5, 0.3333, 0.3699], ["C", 0.6667, 0.6667, 0.3699], ["C", 0.8333, 0.0, 0.3699], ["C", 0.6667, 0.1667, 0.3699], ["C", 0.8333, 0.5, 0.3699], ["C", 0.0, 0.8333, 0.3699], ["C", 0.0, 0.3333, 0.3699], ["H", 0.1667, 0.6667, 0.3462], ["H", 0.3333, 0.0, 0.3462], ["H", 0.1667, 0.1667, 0.3462], ["H", 0.3333, 0.5, 0.3462], ["H", 0.5, 0.8333, 0.3462], ["H", 0.5, 0.3333, 0.3462], ["H", 0.6667, 0.6667, 0.3462], ["H", 0.8333, 0.0, 0.3462], ["H", 0.6667, 0.1667, 0.3462], ["H", 0.8333, 0.5, 0.3462], ["H", 0.0, 0.8333, 0.3462], ["H", 0.0, 0.3333, 0.3462], ["Si", 0.9986, 0.5025, 0.9987], ["Si", 0.1661, 0.8346, 0.9996], ["Si", 0.0042, 0.007, 0.9985], ["Si", 0.168, 0.3373, 0.0], ["Si", 0.3311, 0.6698, 0.0011], ["Si", 0.3332, 0.172, 0.9989], ["Si", 0.5007, 0.5064, 0.0004], ["Si", 0.6643, 0.8373, 0.0005], ["Si", 0.5018, 0.0035, 0.9998], ["Si", 0.6642, 0.3358, 0.0003], ["Si", 0.8336, 0.6742, 0.9995], ["Si", 0.8342, 0.1725, 1.0], ["C", 0.1639, 0.668, 0.014], ["C", 0.3334, 0.004, 0.0126], ["C", 0.1676, 0.1706, 0.0137], ["C", 0.3334, 0.5035, 0.0142], ["C", 0.4985, 0.8361, 0.0145], ["C", 0.4987, 0.3373, 0.0138], ["C", 0.6667, 0.6713, 0.0142], ["C", 0.835, 0.0038, 0.0128], ["C", 0.6669, 0.1705, 0.0141], ["C", 0.8328, 0.5042, 0.0128], ["C", 0.0016, 0.8392, 0.0132], ["C", 0.0014, 0.338, 0.0137], ["Si", 0.1658, 0.6666, 0.0557], ["Si", 0.3333, 0.0008, 0.0551], ["Si", 0.1667, 0.1671, 0.0555], ["Si", 0.3333, 0.5004, 0.0558], ["Si", 0.4997, 0.8337, 0.056], ["Si", 0.4995, 0.3338, 0.0556], ["Si", 0.6666, 0.6673, 0.0558], ["Si", 0.834, 0.0007, 0.0552], ["Si", 0.6667, 0.1673, 0.0557], ["Si", 0.8334, 0.5008, 0.0552], ["Si", 0.0004, 0.8346, 0.0553], ["Si", 0.0004, 0.3344, 0.0555], ["C", 0.1667, 0.5, 0.0696], ["C", 0.3333, 0.8333, 0.0696], ["C", 0.1667, 1.0, 0.0696], ["C", 0.3333, 0.3333, 0.0696], ["C", 0.5, 0.6667, 0.0696], ["C", 0.5, 0.1667, 0.0696], ["C", 0.6667, 0.5, 0.0696], ["C", 0.8333, 0.8333, 0.0696], ["C", 0.6667, 1.0, 0.0696], ["C", 0.8333, 0.3333, 0.0696], ["C", 0.0, 0.6667, 0.0696], ["C", 0.0, 0.1667, 0.0696], ["Si", 0.1667, 0.5, 0.1115], ["Si", 0.3333, 0.8333, 0.1115], ["Si", 0.1667, 1.0, 0.1115], ["Si", 0.3333, 0.3333, 0.1115], ["Si", 0.5, 0.6667, 0.1115], ["Si", 0.5, 0.1667, 0.1115], ["Si", 0.6667, 0.5, 0.1115], ["Si", 0.8333, 0.8333, 0.1115], ["Si", 0.6667, 1.0, 0.1115], ["Si", 0.8333, 0.3333, 0.1115], ["Si", 0.0, 0.6667, 0.1115], ["Si", 0.0, 0.1667, 0.1115], ["C", 0.1667, 0.6667, 0.1255], ["C", 0.3333, 0.0, 0.1255], ["C", 0.1667, 0.1667, 0.1255], ["C", 0.3333, 0.5, 0.1255], ["C", 0.5, 0.8333, 0.1255], ["C", 0.5, 0.3333, 0.1255], ["C", 0.6667, 0.6667, 0.1255], ["C", 0.8333, 0.0, 0.1255], ["C", 0.6667, 0.1667, 0.1255], ["C", 0.8333, 0.5, 0.1255], ["C", 0.0, 0.8333, 0.1255], ["C", 0.0, 0.3333, 0.1255], ["Si", 0.1667, 0.6667, 0.1673], ["Si", 0.3333, 0.0, 0.1673], ["Si", 0.1667, 0.1667, 0.1673], ["Si", 0.3333, 0.5, 0.1673], ["Si", 0.5, 0.8333, 0.1673], ["Si", 0.5, 0.3333, 0.1673], ["Si", 0.6667, 0.6667, 0.1673], ["Si", 0.8333, 0.0, 0.1673], ["Si", 0.6667, 0.1667, 0.1673], ["Si", 0.8333, 0.5, 0.1673], ["Si", 0.0, 0.8333, 0.1673], ["Si", 0.0, 0.3333, 0.1673], ["C", 1.0, 0.5, 0.1811], ["C", 0.1667, 0.8333, 0.1811], ["C", 0.0, 0.0, 0.1811], ["C", 0.1667, 0.3333, 0.1811], ["C", 0.3333, 0.6667, 0.1811], ["C", 0.3333, 0.1667, 0.1811], ["C", 0.5, 0.5, 0.1811], ["C", 0.6667, 0.8333, 0.1811], ["C", 0.5, 1.0, 0.1811], ["C", 0.6667, 0.3333, 0.1811], ["C", 0.8333, 0.6667, 0.1811], ["C", 0.8333, 0.1667, 0.1811], ["Si", 1.0, 0.5, 0.223], ["Si", 0.1667, 0.8333, 0.223], ["Si", 0.0, 0.0, 0.223], ["Si", 0.1667, 0.3333, 0.223], ["Si", 0.3333, 0.6667, 0.223], ["Si", 0.3333, 0.1667, 0.223], ["Si", 0.5, 0.5, 0.223], ["Si", 0.6667, 0.8333, 0.223], ["Si", 0.5, 1.0, 0.223], ["Si", 0.6667, 0.3333, 0.223], ["Si", 0.8333, 0.6667, 0.223], ["Si", 0.8333, 0.1667, 0.223], ["C", 0.1667, 0.6667, 0.237], ["C", 0.3333, 0.0, 0.237], ["C", 0.1667, 0.1667, 0.237], ["C", 0.3333, 0.5, 0.237], ["C", 0.5, 0.8333, 0.237], ["C", 0.5, 0.3333, 0.237], ["C", 0.6667, 0.6667, 0.237], ["C", 0.8333, 0.0, 0.237], ["C", 0.6667, 0.1667, 0.237], ["C", 0.8333, 0.5, 0.237], ["C", 0.0, 0.8333, 0.237], ["C", 0.0, 0.3333, 0.237], ["H", 0.1667, 0.6667, 0.2607], ["H", 0.3333, 0.0, 0.2607], ["H", 0.1667, 0.1667, 0.2607], ["H", 0.3333, 0.5, 0.2607], ["H", 0.5, 0.8333, 0.2607], ["H", 0.5, 0.3333, 0.2607], ["H", 0.6667, 0.6667, 0.2607], ["H", 0.8333, 0.0, 0.2607], ["H", 0.6667, 0.1667, 0.2607], ["H", 0.8333, 0.5, 0.2607], ["H", 0.0, 0.8333, 0.2607], ["H", 0.0, 0.3333, 0.2607], ["O", 0.9366, 0.8587, 0.7045], ["O", 0.1603, 0.819, 0.9635], ["Zr", 0.332, 0.5261, 0.9342], ["O", 0.3466, 0.8341, 0.9166], ["Nb", 0.9744, 0.9824, 0.8093], ["Nb", 0.4816, 0.2446, 0.7793], ["O", 0.6556, 0.8376, 0.9642], ["Nb", 0.5141, 0.4889, 0.8372], ["O", 0.6434, 0.4714, 0.8627], ["O", 0.132, 0.7377, 0.7323], ["O", 0.5104, 0.2186, 0.9066], ["Zr", 0.679, 0.4998, 0.6782], ["O", 0.6987, 0.1405, 0.9127], ["O", 0.8386, 0.1866, 0.9643], ["O", 0.997, 0.3806, 0.8101], ["O", 0.6504, 0.8209, 0.6422], ["O", 0.874, 0.8136, 0.7853], ["O", 0.8032, 0.739, 0.8887], ["O", 0.1729, 0.2149, 0.7086], ["O", 0.6728, 0.3452, 0.6437], ["Zr", 0.4157, 0.577, 0.7691], ["O", 0.5015, 0.5149, 0.9636], ["O", 0.3567, 0.3383, 0.8607], ["O", 0.8276, 0.949, 0.8357], ["O", 0.2085, 0.3936, 0.7622], ["O", 0.8877, 0.564, 0.7804], ["O", 0.354, 0.6776, 0.6433], ["O", 0.9088, 0.563, 0.8465], ["O", 0.1197, 0.967, 0.8287], ["Nb", 0.1654, 0.7069, 0.9305], ["O", 0.6565, 0.4675, 0.8083], ["O", 0.3777, 0.2357, 0.8123], ["Nb", 0.4987, 0.6937, 0.6716], ["O", 0.7163, 0.2457, 0.848], ["O", 0.8307, 0.6947, 0.9639], ["O", 0.9892, 0.4803, 0.6421], ["O", 0.4958, 0.3163, 0.6905], ["O", 0.574, 0.6294, 0.8002], ["Zr", 0.3003, 0.3223, 0.6764], ["O", 0.833, 0.6616, 0.6434], ["O", 0.754, 0.919, 0.9123], ["O", 0.1597, 0.8376, 0.6443], ["O", 0.6661, 0.6745, 0.6873], ["O", 0.1518, 0.5199, 0.9173], ["O", 0.3343, 0.1875, 0.9622], ["O", 0.502, 0.0214, 0.6422], ["O", 0.8621, 0.4965, 0.6916], ["O", 0.84, 0.4188, 0.9027], ["O", 0.5123, 0.9996, 0.9642], ["O", 0.5098, 0.6925, 0.9165], ["Nb", 0.1337, 0.3285, 0.8034], ["O", 0.373, 0.0583, 0.761], ["O", 0.1764, 0.3401, 0.9634], ["Zr", 0.3331, 0.8763, 0.7389], ["O", 0.679, 0.1994, 0.6893], ["O", 0.5075, 0.5027, 0.6445], ["Zr", 0.9166, 0.3244, 0.9304], ["O", 0.0311, 0.7034, 0.9047], ["Zr", 0.7481, 0.849, 0.7187], ["Nb", 0.7227, 0.6113, 0.7744], ["O", 0.656, 0.2508, 0.786], ["Nb", 0.1469, 0.1678, 0.9313], ["O", 0.0238, 0.2198, 0.915], ["Nb", 0.5158, 0.3374, 0.9354], ["Zr", 0.0281, 0.24, 0.7333], ["O", 0.0052, 0.3221, 0.6924], ["Nb", 0.8339, 0.5696, 0.8828], ["O", 0.3214, 0.6635, 0.9648], ["O", 0.3825, 0.7399, 0.7593], ["Nb", 0.5906, 0.1335, 0.8765], ["O", 0.4006, 0.0852, 0.8588], ["O", 0.7556, 0.5672, 0.7346], ["O", 0.9957, 0.4999, 0.962], ["O", 0.3718, 0.5229, 0.6932], ["O", 0.3197, 0.4815, 0.8128], ["O", 0.0246, 0.1347, 0.7798], ["O", 0.3824, 0.9916, 0.6998], ["Zr", 0.9424, 0.5504, 0.7367], ["O", 0.6283, 0.7076, 0.7499], ["Zr", 0.5709, 0.9245, 0.9297], ["Zr", 0.8195, 0.4061, 0.814], ["O", 0.9555, 0.3806, 0.7447], ["Nb", 0.2568, 0.1372, 0.8552], ["Zr", 0.7126, 0.7211, 0.9327], ["O", 0.8453, 0.0531, 0.7298], ["Zr", 0.9934, 0.8415, 0.665], ["O", 0.1819, 0.3294, 0.6427], ["O", 0.9967, 0.9984, 0.6426], ["O", 0.646, 0.3303, 0.9641], ["O", 0.4983, 0.4133, 0.7608], ["O", 0.1057, 0.1916, 0.8334], ["O", 0.5702, 0.9457, 0.8741], ["Nb", 0.4955, 0.1366, 0.6738], ["O", 0.1711, 0.0868, 0.8945], ["O", 0.0274, 0.0296, 0.9617], ["O", 0.5557, 0.8354, 0.7004], ["O", 0.3363, 0.3443, 0.9199], ["Nb", 0.8717, 0.3295, 0.6702], ["O", 0.5415, 0.6542, 0.856], ["Zr", 0.6967, 0.846, 0.8703], ["O", 0.8341, 0.1813, 0.6417], ["O", 0.3456, 0.1719, 0.6454], ["O", 0.6556, 0.5127, 0.9188]]}, "structure_after_r2scan": {"lattice_angstrom": [[9.228, 5.328, 0.0], [-9.228, 5.328, 0.0], [0.0, 0.0, 45.157]], "sites_fractional": [["Si", 0.9984, 0.4952, 0.6067], ["Si", 0.168, 0.8319, 0.6072], ["Si", 0.9995, 0.0009, 0.6068], ["Si", 0.1685, 0.3325, 0.607], ["Si", 0.3351, 0.6661, 0.6072], ["Si", 0.3334, 0.1657, 0.6078], ["Si", 0.5021, 0.5002, 0.6079], ["Si", 0.6629, 0.8316, 0.6077], ["Si", 0.4998, 0.0018, 0.6061], ["Si", 0.6672, 0.3342, 0.607], ["Si", 0.8321, 0.6643, 0.6063], ["Si", 0.8322, 0.1655, 0.6054], ["C", 0.1666, 0.6642, 0.5941], ["C", 0.332, 0.9995, 0.5931], ["C", 0.1673, 0.1654, 0.5933], ["C", 0.3355, 0.5001, 0.5934], ["C", 0.4991, 0.8343, 0.593], ["C", 0.4997, 0.3328, 0.5937], ["C", 0.6668, 0.6665, 0.5934], ["C", 0.8314, 0.9976, 0.5935], ["C", 0.6665, 0.1679, 0.5925], ["C", 0.8335, 0.4995, 0.5929], ["C", 0.9997, 0.8323, 0.5935], ["C", 0.0015, 0.3315, 0.5926], ["Si", 0.1667, 0.6661, 0.5516], ["Si", 0.3328, 0.0, 0.5513], ["Si", 0.167, 0.1663, 0.5514], ["Si", 0.3339, 0.5, 0.5515], ["Si", 0.4998, 0.8334, 0.5513], ["Si", 0.4997, 0.3332, 0.5515], ["Si", 0.6665, 0.6665, 0.5514], ["Si", 0.8327, 0.9992, 0.5513], ["Si", 0.6664, 0.1671, 0.5509], ["Si", 0.8331, 0.4998, 0.5511], ["Si", 0.9999, 0.833, 0.5513], ["Si", 0.0006, 0.3331, 0.5511], ["C", 0.1667, 0.5, 0.5373], ["C", 0.3333, 0.8333, 0.5373], ["C", 0.1667, 1.0, 0.5373], ["C", 0.3333, 0.3333, 0.5373], ["C", 0.5, 0.6667, 0.5373], ["C", 0.5, 0.1667, 0.5373], ["C", 0.6667, 0.5, 0.5373], ["C", 0.8333, 0.8333, 0.5373], ["C", 0.6667, 1.0, 0.5373], ["C", 0.8333, 0.3333, 0.5373], ["C", 0.0, 0.6667, 0.5373], ["C", 0.0, 0.1667, 0.5373], ["Si", 0.1667, 0.5, 0.4953], ["Si", 0.3333, 0.8333, 0.4953], ["Si", 0.1667, 1.0, 0.4953], ["Si", 0.3333, 0.3333, 0.4953], ["Si", 0.5, 0.6667, 0.4953], ["Si", 0.5, 0.1667, 0.4953], ["Si", 0.6667, 0.5, 0.4953], ["Si", 0.8333, 0.8333, 0.4953], ["Si", 0.6667, 1.0, 0.4953], ["Si", 0.8333, 0.3333, 0.4953], ["Si", 0.0, 0.6667, 0.4953], ["Si", 0.0, 0.1667, 0.4953], ["C", 0.1667, 0.6667, 0.4814], ["C", 0.3333, 0.0, 0.4814], ["C", 0.1667, 0.1667, 0.4814], ["C", 0.3333, 0.5, 0.4814], ["C", 0.5, 0.8333, 0.4814], ["C", 0.5, 0.3333, 0.4814], ["C", 0.6667, 0.6667, 0.4814], ["C", 0.8333, 0.0, 0.4814], ["C", 0.6667, 0.1667, 0.4814], ["C", 0.8333, 0.5, 0.4814], ["C", 0.0, 0.8333, 0.4814], ["C", 0.0, 0.3333, 0.4814], ["Si", 0.1667, 0.6667, 0.4396], ["Si", 0.3333, 0.0, 0.4396], ["Si", 0.1667, 0.1667, 0.4396], ["Si", 0.3333, 0.5, 0.4396], ["Si", 0.5, 0.8333, 0.4396], ["Si", 0.5, 0.3333, 0.4396], ["Si", 0.6667, 0.6667, 0.4396], ["Si", 0.8333, 0.0, 0.4396], ["Si", 0.6667, 0.1667, 0.4396], ["Si", 0.8333, 0.5, 0.4396], ["Si", 0.0, 0.8333, 0.4396], ["Si", 0.0, 0.3333, 0.4396], ["C", 1.0, 0.5, 0.4258], ["C", 0.1667, 0.8333, 0.4258], ["C", 0.0, 0.0, 0.4258], ["C", 0.1667, 0.3333, 0.4258], ["C", 0.3333, 0.6667, 0.4258], ["C", 0.3333, 0.1667, 0.4258], ["C", 0.5, 0.5, 0.4258], ["C", 0.6667, 0.8333, 0.4258], ["C", 0.5, 1.0, 0.4258], ["C", 0.6667, 0.3333, 0.4258], ["C", 0.8333, 0.6667, 0.4258], ["C", 0.8333, 0.1667, 0.4258], ["Si", 1.0, 0.5, 0.3838], ["Si", 0.1667, 0.8333, 0.3838], ["Si", 0.0, 0.0, 0.3838], ["Si", 0.1667, 0.3333, 0.3838], ["Si", 0.3333, 0.6667, 0.3838], ["Si", 0.3333, 0.1667, 0.3838], ["Si", 0.5, 0.5, 0.3838], ["Si", 0.6667, 0.8333, 0.3838], ["Si", 0.5, 1.0, 0.3838], ["Si", 0.6667, 0.3333, 0.3838], ["Si", 0.8333, 0.6667, 0.3838], ["Si", 0.8333, 0.1667, 0.3838], ["C", 0.1667, 0.6667, 0.3699], ["C", 0.3333, 0.0, 0.3699], ["C", 0.1667, 0.1667, 0.3699], ["C", 0.3333, 0.5, 0.3699], ["C", 0.5, 0.8333, 0.3699], ["C", 0.5, 0.3333, 0.3699], ["C", 0.6667, 0.6667, 0.3699], ["C", 0.8333, 0.0, 0.3699], ["C", 0.6667, 0.1667, 0.3699], ["C", 0.8333, 0.5, 0.3699], ["C", 0.0, 0.8333, 0.3699], ["C", 0.0, 0.3333, 0.3699], ["H", 0.1667, 0.6667, 0.3462], ["H", 0.3333, 0.0, 0.3462], ["H", 0.1667, 0.1667, 0.3462], ["H", 0.3333, 0.5, 0.3462], ["H", 0.5, 0.8333, 0.3462], ["H", 0.5, 0.3333, 0.3462], ["H", 0.6667, 0.6667, 0.3462], ["H", 0.8333, 0.0, 0.3462], ["H", 0.6667, 0.1667, 0.3462], ["H", 0.8333, 0.5, 0.3462], ["H", 0.0, 0.8333, 0.3462], ["H", 0.0, 0.3333, 0.3462], ["Si", 0.0, 0.5014, 0.9994], ["Si", 0.1661, 0.832, 0.9998], ["Si", 0.0037, 0.0034, 0.9984], ["Si", 0.1662, 0.3337, 0.0001], ["Si", 0.332, 0.6674, 0.0009], ["Si", 0.3321, 0.1683, 0.9992], ["Si", 0.5004, 0.5019, 0.0004], ["Si", 0.6645, 0.8331, 0.0008], ["Si", 0.5013, 0.9995, 0.0002], ["Si", 0.6627, 0.3311, 0.0005], ["Si", 0.8333, 0.6703, 0.9996], ["Si", 0.8337, 0.1702, 0.9999], ["C", 0.1654, 0.6666, 0.0142], ["C", 0.3331, 0.0013, 0.0126], ["C", 0.1667, 0.1678, 0.0136], ["C", 0.333, 0.5005, 0.0138], ["C", 0.4988, 0.8327, 0.0146], ["C", 0.4979, 0.3339, 0.0139], ["C", 0.6664, 0.6675, 0.0142], ["C", 0.8347, 0.0015, 0.0124], ["C", 0.6665, 0.1672, 0.0142], ["C", 0.8322, 0.5008, 0.0126], ["C", 0.0013, 0.836, 0.0131], ["C", 0.0009, 0.3356, 0.0138], ["Si", 0.1662, 0.6664, 0.0558], ["Si", 0.3332, 0.0003, 0.0552], ["Si", 0.1666, 0.1666, 0.0555], ["Si", 0.3332, 0.4999, 0.0557], ["Si", 0.4996, 0.833, 0.056], ["Si", 0.4993, 0.3332, 0.0557], ["Si", 0.6664, 0.6666, 0.0558], ["Si", 0.834, 0.0003, 0.0552], ["Si", 0.6667, 0.1667, 0.0557], ["Si", 0.8332, 0.5001, 0.0552], ["Si", 0.0003, 0.8342, 0.0553], ["Si", 0.0003, 0.3339, 0.0556], ["C", 0.1667, 0.5, 0.0696], ["C", 0.3333, 0.8333, 0.0696], ["C", 0.1667, 1.0, 0.0696], ["C", 0.3333, 0.3333, 0.0696], ["C", 0.5, 0.6667, 0.0696], ["C", 0.5, 0.1667, 0.0696], ["C", 0.6667, 0.5, 0.0696], ["C", 0.8333, 0.8333, 0.0696], ["C", 0.6667, 1.0, 0.0696], ["C", 0.8333, 0.3333, 0.0696], ["C", 0.0, 0.6667, 0.0696], ["C", 0.0, 0.1667, 0.0696], ["Si", 0.1667, 0.5, 0.1115], ["Si", 0.3333, 0.8333, 0.1115], ["Si", 0.1667, 1.0, 0.1115], ["Si", 0.3333, 0.3333, 0.1115], ["Si", 0.5, 0.6667, 0.1115], ["Si", 0.5, 0.1667, 0.1115], ["Si", 0.6667, 0.5, 0.1115], ["Si", 0.8333, 0.8333, 0.1115], ["Si", 0.6667, 1.0, 0.1115], ["Si", 0.8333, 0.3333, 0.1115], ["Si", 0.0, 0.6667, 0.1115], ["Si", 0.0, 0.1667, 0.1115], ["C", 0.1667, 0.6667, 0.1255], ["C", 0.3333, 0.0, 0.1255], ["C", 0.1667, 0.1667, 0.1255], ["C", 0.3333, 0.5, 0.1255], ["C", 0.5, 0.8333, 0.1255], ["C", 0.5, 0.3333, 0.1255], ["C", 0.6667, 0.6667, 0.1255], ["C", 0.8333, 0.0, 0.1255], ["C", 0.6667, 0.1667, 0.1255], ["C", 0.8333, 0.5, 0.1255], ["C", 0.0, 0.8333, 0.1255], ["C", 0.0, 0.3333, 0.1255], ["Si", 0.1667, 0.6667, 0.1673], ["Si", 0.3333, 0.0, 0.1673], ["Si", 0.1667, 0.1667, 0.1673], ["Si", 0.3333, 0.5, 0.1673], ["Si", 0.5, 0.8333, 0.1673], ["Si", 0.5, 0.3333, 0.1673], ["Si", 0.6667, 0.6667, 0.1673], ["Si", 0.8333, 0.0, 0.1673], ["Si", 0.6667, 0.1667, 0.1673], ["Si", 0.8333, 0.5, 0.1673], ["Si", 0.0, 0.8333, 0.1673], ["Si", 0.0, 0.3333, 0.1673], ["C", 1.0, 0.5, 0.1811], ["C", 0.1667, 0.8333, 0.1811], ["C", 0.0, 0.0, 0.1811], ["C", 0.1667, 0.3333, 0.1811], ["C", 0.3333, 0.6667, 0.1811], ["C", 0.3333, 0.1667, 0.1811], ["C", 0.5, 0.5, 0.1811], ["C", 0.6667, 0.8333, 0.1811], ["C", 0.5, 1.0, 0.1811], ["C", 0.6667, 0.3333, 0.1811], ["C", 0.8333, 0.6667, 0.1811], ["C", 0.8333, 0.1667, 0.1811], ["Si", 1.0, 0.5, 0.223], ["Si", 0.1667, 0.8333, 0.223], ["Si", 0.0, 0.0, 0.223], ["Si", 0.1667, 0.3333, 0.223], ["Si", 0.3333, 0.6667, 0.223], ["Si", 0.3333, 0.1667, 0.223], ["Si", 0.5, 0.5, 0.223], ["Si", 0.6667, 0.8333, 0.223], ["Si", 0.5, 1.0, 0.223], ["Si", 0.6667, 0.3333, 0.223], ["Si", 0.8333, 0.6667, 0.223], ["Si", 0.8333, 0.1667, 0.223], ["C", 0.1667, 0.6667, 0.237], ["C", 0.3333, 0.0, 0.237], ["C", 0.1667, 0.1667, 0.237], ["C", 0.3333, 0.5, 0.237], ["C", 0.5, 0.8333, 0.237], ["C", 0.5, 0.3333, 0.237], ["C", 0.6667, 0.6667, 0.237], ["C", 0.8333, 0.0, 0.237], ["C", 0.6667, 0.1667, 0.237], ["C", 0.8333, 0.5, 0.237], ["C", 0.0, 0.8333, 0.237], ["C", 0.0, 0.3333, 0.237], ["H", 0.1667, 0.6667, 0.2607], ["H", 0.3333, 0.0, 0.2607], ["H", 0.1667, 0.1667, 0.2607], ["H", 0.3333, 0.5, 0.2607], ["H", 0.5, 0.8333, 0.2607], ["H", 0.5, 0.3333, 0.2607], ["H", 0.6667, 0.6667, 0.2607], ["H", 0.8333, 0.0, 0.2607], ["H", 0.6667, 0.1667, 0.2607], ["H", 0.8333, 0.5, 0.2607], ["H", 0.0, 0.8333, 0.2607], ["H", 0.0, 0.3333, 0.2607], ["O", 0.9636, 0.8248, 0.7066], ["O", 0.1616, 0.8159, 0.9636], ["Zr", 0.3297, 0.5108, 0.935], ["O", 0.3438, 0.8252, 0.9159], ["Nb", 0.9532, 0.9473, 0.8059], ["Nb", 0.4763, 0.1773, 0.7812], ["O", 0.6549, 0.8256, 0.9644], ["Nb", 0.5044, 0.4601, 0.8389], ["O", 0.6387, 0.4575, 0.8644], ["O", 0.1337, 0.6894, 0.7293], ["O", 0.4968, 0.1972, 0.906], ["Zr", 0.6751, 0.5058, 0.6777], ["O", 0.6687, 0.1005, 0.9119], ["O", 0.8401, 0.1874, 0.9641], ["O", 0.9864, 0.3518, 0.8131], ["O", 0.6431, 0.8196, 0.6436], ["O", 0.8627, 0.8064, 0.7756], ["O", 0.7989, 0.7182, 0.8889], ["O", 0.1653, 0.206, 0.7077], ["O", 0.6715, 0.3412, 0.6439], ["Zr", 0.3958, 0.5637, 0.7718], ["O", 0.4994, 0.5043, 0.9634], ["O", 0.3501, 0.2877, 0.8564], ["O", 0.8057, 0.9051, 0.8322], ["O", 0.1978, 0.3736, 0.7627], ["O", 0.8476, 0.5155, 0.7801], ["O", 0.3499, 0.6686, 0.6435], ["O", 0.8958, 0.5344, 0.8474], ["O", 0.0818, 0.9148, 0.8284], ["Nb", 0.1646, 0.6996, 0.9316], ["O", 0.6165, 0.3981, 0.8106], ["O", 0.3398, 0.1397, 0.8095], ["Nb", 0.4915, 0.696, 0.6729], ["O", 0.6991, 0.2257, 0.8516], ["O", 0.8303, 0.6864, 0.9639], ["O", 0.9825, 0.4724, 0.6426], ["O", 0.497, 0.3203, 0.6897], ["O", 0.5696, 0.5924, 0.8013], ["Zr", 0.2968, 0.3168, 0.6756], ["O", 0.8338, 0.6622, 0.6439], ["O", 0.7436, 0.8988, 0.9112], ["O", 0.1622, 0.8306, 0.6436], ["O", 0.6687, 0.688, 0.6907], ["O", 0.1535, 0.5117, 0.9178], ["O", 0.3306, 0.1802, 0.9622], ["O", 0.4964, 0.0175, 0.6422], ["O", 0.8464, 0.478, 0.6921], ["O", 0.8391, 0.4003, 0.9052], ["O", 0.5096, 0.9894, 0.9647], ["O", 0.5054, 0.6748, 0.9166], ["Nb", 0.1196, 0.2978, 0.8034], ["O", 0.3918, 0.0136, 0.7576], ["O", 0.1694, 0.3345, 0.9633], ["Zr", 0.3384, 0.8384, 0.7308], ["O", 0.6672, 0.186, 0.6894], ["O", 0.5129, 0.5041, 0.6448], ["Zr", 0.9392, 0.3298, 0.932], ["O", 0.0256, 0.6858, 0.9059], ["Zr", 0.7908, 0.8012, 0.7289], ["Nb", 0.6705, 0.5306, 0.7729], ["O", 0.6499, 0.1894, 0.7918], ["Nb", 0.1447, 0.1494, 0.9299], ["O", 0.0256, 0.2084, 0.9145], ["Nb", 0.5106, 0.3188, 0.935], ["Zr", 0.0114, 0.2119, 0.7325], ["O", 0.9847, 0.3034, 0.6933], ["Nb", 0.8296, 0.5488, 0.8842], ["O", 0.326, 0.6621, 0.9642], ["O", 0.3729, 0.7255, 0.7636], ["Nb", 0.5679, 0.0945, 0.877], ["O", 0.3681, 0.028, 0.8607], ["O", 0.7625, 0.5722, 0.7332], ["O", 0.0062, 0.5044, 0.9626], ["O", 0.3728, 0.5158, 0.6923], ["O", 0.3096, 0.445, 0.8137], ["O", 0.0091, 0.1138, 0.7788], ["O", 0.3558, 0.9946, 0.6978], ["Zr", 0.9347, 0.5244, 0.7355], ["O", 0.5857, 0.6402, 0.7496], ["Zr", 0.559, 0.8999, 0.9316], ["Zr", 0.8039, 0.3682, 0.8161], ["O", 0.9343, 0.3485, 0.7462], ["Nb", 0.2338, 0.0839, 0.8527], ["Zr", 0.7095, 0.706, 0.9328], ["O", 0.8486, 0.0065, 0.728], ["Zr", 0.004, 0.8385, 0.6644], ["O", 0.1797, 0.3289, 0.6428], ["O", 0.9986, 0.9949, 0.6433], ["O", 0.639, 0.3167, 0.9643], ["O", 0.5117, 0.3508, 0.7592], ["O", 0.0947, 0.1546, 0.8314], ["O", 0.5606, 0.9162, 0.869], ["Nb", 0.4867, 0.133, 0.6733], ["O", 0.1571, 0.059, 0.8942], ["O", 0.0261, 0.0204, 0.9614], ["O", 0.4717, 0.8091, 0.7015], ["O", 0.3316, 0.3301, 0.9189], ["Nb", 0.8583, 0.3166, 0.6693], ["O", 0.5245, 0.6243, 0.8571], ["Zr", 0.6838, 0.8195, 0.8697], ["O", 0.8273, 0.1712, 0.6414], ["O", 0.3417, 0.1707, 0.6449], ["O", 0.6537, 0.4957, 0.9194]]}, "definitions": "The barrier for holes is the channel's valence edge less the insulator's, and that for electrons is the insulator's conduction edge less the channel's. By our own rule, the glass's valence edge passes over one filled level for every 20 anions, which in oxides usually puts it 0.2 to 0.7 eV under the highest, and with nitrogen can put it further. Its conduction edge passes over up to as many empty levels that are spread over fewer than ten atoms.", "run_times": ["r²SCAN and HSE06 on the channel's crystal (8 atoms): 8 s on 16 vCPUs (Intel Xeon).", "melt, quench and vibrations of the glass with PET-MAD, 6 runs (104 atoms): 1,375 to 3,407 s each on 4 vCPUs (AMD EPYC).", "r²SCAN relaxation of the glass in the DFT code, 6 runs (104 atoms): 131 to 710 s each on 16 vCPUs (AMD EPYC, Intel Xeon).", "levels of the glass in the DFT code, once with HSE06 and twice with dielectric-dependent PBE0, 6 runs (104 atoms): 234 to 483 s each on 16 vCPUs (AMD EPYC, Intel Xeon).", "melt and quench of the insulator on the channel with PET-MAD, 10 runs (271 atoms): 832 to 1,560 s each on 16 vCPUs (AMD EPYC, Intel Xeon).", "r²SCAN relaxation of the stack in the DFT code, 10 runs (367 atoms): 268 to 632 s each on 16 vCPUs (AMD EPYC, Intel Xeon)."]}